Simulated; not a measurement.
{"property": "formation energy and charge levels of a defect in a 2D semiconductor or insulator", "host": "monolayer WSe₂ (2H)", "formula": "WSe2", "defect": "an interstitial of C inside the layer", "symbol": "C_i", "series": ["Interstitials in monolayer WSe₂, with what is put in changing", "Monolayers with C as an interstitial, with the host changing", "C_i in monolayer WSe₂, with the biaxial strain changing"], "method": "Plane-wave PAW DFT in our DFT code, on a free-standing monolayer that repeats only in its plane, with no symmetry and no vibrations. r²SCAN+rVV10 made 94 rough relaxations in a cell of 48 sites at one k-point, from different sites, remade bonds, random moves and net spins, and from the lowest neutral shapes among 120 relaxations in the learned potential PET-MAD and in another. r²SCAN+rVV10 relaxed the lowest few at each charge in the main cell of 108 sites at Γ, and HSE06, which has no dispersion here, relaxed the lowest few of those, and each charge's shape at the next. r²SCAN+rVV10 also tried HSE06's lowest. rev-vdW-DF2 relaxed only r²SCAN+rVV10's lowest, or failing that HSE06's. Each of these three functionals has its own lattice, which is held. Forces were brought under 0.025 eV/Å. The charges from −2 to +2 were tried. The screened hybrid is a single point on HSE06's structure. It is r²SCAN with a share of exact exchange that follows the sheet's calculated screening, from 6% at short range to 100% at long range. Spin–orbit coupling is only in the values that name it, which are single points with any moment along the normal. Each listed charge's lowest state in the main cell was tested by our DFT code's search for lower electronic states. A charged cell is corrected to a lone defect by our own form of the dielectric-slab correction (after Komsa and others, Phys. Rev. X 4, 031044), with r²SCAN+rVV10's static polarisabilities and the far atoms' potentials.", "lab_check_and_known_error": "This kind missed its lab check for levels, sites and ionisation energies, and passed it for the type of doping. The levels were measured by tunnelling in Mo and W dichalcogenides on substrates, while these sheets are free, and are themselves uncertain by 0.1 to 0.35 eV. With spin–orbit shifts added, HSE06's one-electron levels missed 21 measured depths by 0.30 eV on average (14% of the gap, against a mark of 10%), mostly by being shallower, and ordered 87% of clearly different pairs rightly. Its charge transition levels missed 12 by 0.29 eV (15%), the screened hybrid's by 0.27 (14%), and both ordered only 55% rightly. HSE06 had the measured type of doping in 24 of 26 cases, and the site, shape or spin in 10 of 14, some of them measured on thicker crystals, and two hosts' ionisation energies missed by 3% on average. Before doubtful measurements were set aside those were 25 of 29, 10 of 15 and, for three hosts, 6%. No formation energy was checked against a measurement. In r²SCAN+rVV10, and mostly in Mo and W dichalcogenides, a cell about twice as large moved formation energies and levels by 0.02 eV on average (under 1% of the mean energy or gap), though a shallow carrier's can move by 0.2. In that functional VASP repeated 49 formation energies to 0.02 eV on average (0.7% of their mean size), and 99 levels to under 0.01 eV (0.3% of the gap). In 59 cases from across this kind, a search with three times the starts found an HSE06 state that was over 0.1 eV lower (4% of a typical gap) at 10 of 195 charges, by up to 0.85 eV, though at none in a Mo or W dichalcogenide.", "definitions": "A defect counts as named while its guests stay near their sites and no other atom leaves its own by most of a bond. Other defects of the same atoms, such as swaps, weren't searched in full. Charge transition levels are thermodynamic, between the lowest shapes and spins found at each charge, and include the weakly screened energy of charging a sheet in vacuum. Of the band gaps, only the screened hybrid's and G₀W₀'s have that energy too, so a level just beyond another method's edge (a negative depth) can be inside a free sheet's gap. The screened hybrid's depths can be a few tenths of an eV too large, as its gap is mostly wider than G₀W₀'s and lacks spin–orbit coupling. A substrate or a dielectric would narrow the gap, and make donors and acceptors shallower. A carrier spreads over the cell if its mean weight on the outer half of the atoms is over 60% of that on all. A charge that is only such a carrier isn't counted, and a method that doesn't hold a charge has no value for its levels. A defect that is positive at mid-gap acts as a donor, and one that is negative as an acceptor, while a neutral one may still be a deep trap. There two charges are given where a level lies within 0.1 eV, and a neutral defect's spread carrier counts as given up. The screening length is 2π times the in-plane polarisability. One-electron levels are Kohn–Sham eigenvalues above that method's valence band, aligned by the far atoms with no charge correction. They're among the ten bands on either side of the last filled one, less those that spread over the cell. Without spin or spin–orbit coupling each holds two electrons. HSE06's solid reservoirs have r²SCAN+rVV10's cells, which are scaled to its own minimum unless they hold layers, chains or molecules. In a limit that is rich in one of the host's elements, the monolayer sets the other's, and no further compound is considered. A method in which the monolayer is unstable against its elements has no such limits. Heights count from the bent sheet, and nearest atoms are in Å from the defect's middle, with z along the normal. Moments are Hirshfeld's. A small v is a vacancy.", "notes": ["In HSE06 and r²SCAN+rVV10 neutral C_i is metastable, since the same atoms are lower as another defect, which is described at the end. No barrier between them was calculated, and no other neutral value is of that form.", "In HSE06 the level to the charge +2 lies well inside the valence band, and isn't listed.", "At the charge -1, r²SCAN+rVV10 didn't hold a further electron at the defect, though a run held it with the same atoms as another defect.", "At the charge -2, r²SCAN+rVV10 didn't hold a further electron at the defect."], "host_values": {"lattice_constants_Å": {"HSE06": [3.287], "r²SCAN+rVV10": [3.299], "rev-vdW-DF2": [3.304]}, "bonds_in_HSE06_Å": {"W–Se": [2.52]}, "band_gap_eV": {"HSE06": 2.08, "screened hybrid": 2.58, "r²SCAN+rVV10": 1.7, "rev-vdW-DF2": 1.6, "r²SCAN+rVV10 with spin–orbit coupling": 1.41, "G₀W₀ from r²SCAN, on HSE06's structure": 2.35}, "valence_band_from_the_vacuum_eV": {"HSE06": -5.47, "screened hybrid": -5.77, "r²SCAN+rVV10": -5.34, "rev-vdW-DF2": -5.31, "r²SCAN+rVV10 with spin–orbit coupling": -5.09}, "static_screening_length_in_r²SCAN+rVV10_Å": 44.1, "formation_energy_eV_per_formula_unit": {"HSE06": -1.94, "r²SCAN+rVV10": -1.62, "rev-vdW-DF2": -1.48}}, "formation_energy_when_neutral_eV": {"caution": "Some of these results are doubtful; see the notes after them.", "from graphite": {"HSE06": 3.82, "r²SCAN+rVV10": 3.7, "rev-vdW-DF2": 3.45}, "notes_on_the_results": {"caution": ["At the charge 0 the same atoms were 0.6 eV lower as another defect, in HSE06, which isn't counted."]}}, "energy_released_as_the_free_neutral_atom_joins_the_sheet_eV": {"HSE06": 3.87, "r²SCAN+rVV10": 4.01, "rev-vdW-DF2": 4.37}, "charge_with_the_Fermi_level_at_mid_gap": {"HSE06": "0", "screened hybrid": "0", "r²SCAN+rVV10": "0", "rev-vdW-DF2": "0"}, "charges_stable_within_the_gap": {"HSE06": [0], "screened hybrid": [1, 0]}, "charge_transition_levels": [{"transition": "(+1/0)", "caution": "Some of these results are doubtful; see the notes after them.", "from_the_vacuum_eV": {"HSE06": -5.56, "screened hybrid": -5.55, "r²SCAN+rVV10": -5.53, "rev-vdW-DF2": -5.54, "r²SCAN+rVV10 with spin–orbit coupling": -5.49}, "above_the_valence_band_eV": {"HSE06": -0.08, "screened hybrid": 0.22, "r²SCAN+rVV10": -0.18, "rev-vdW-DF2": -0.22, "r²SCAN+rVV10 with spin–orbit coupling": -0.4}, "below_the_conduction_band_eV": {"HSE06": 2.16, "screened hybrid": 2.36, "r²SCAN+rVV10": 1.88, "rev-vdW-DF2": 1.82, "r²SCAN+rVV10 with spin–orbit coupling": 1.81}, "notes_on_the_results": {"caution": ["At the charge 0 the same atoms were 0.6 eV lower as another defect, in HSE06, which isn't counted."]}}], "agreement_of_the_methods": "HSE06, r²SCAN+rVV10 and rev-vdW-DF2 agree on the sign of the formation energy from the elements, and span 0.37 eV, or 10% of the largest. HSE06, screened hybrid, r²SCAN+rVV10 and rev-vdW-DF2 agree on its charge at mid-gap. From the vacuum, the 4 functionals' (+1/0) levels span 0.03 eV, or 1% of HSE06's gap.", "states": [{"charge": 1, "method": "HSE06", "net_spin_μB": 1, "structure": "One C lies in the sheet's middle plane, in a hollow, with 3 W at 2.01 (×2) and 2.20 Å and 2 Se at 2.31 Å.", "largest_moments_μB": ["W 0.18", "W 0.16", "W 0.15", "C 0.12", "Se 0.05", "Se 0.05"], "Bader_charges_e": ["C -0.87"], "one_electron_levels_in_the_gap_eV": {"HSE06": ["0.03: up, filled, 49% on W, 40% on Se, 11% on C", "2.07: up, empty, 59% on W, 39% on Se", "0.74: down, empty, 47% on W, 39% on Se, 14% on C"], "r²SCAN+rVV10 with spin–orbit coupling": ["0.17: empty"]}, "charge_correction_eV": 0.76, "nearest_atoms": ["C 0.00 0.00 0.00", "W 1.61 -1.21 0.00", "W -0.25 2.00 0.00", "W -1.91 -1.09 0.00", "Se 1.41 0.82 -1.64", "Se 1.41 0.82 1.64", "Se -0.20 -2.08 -1.66", "Se -0.20 -2.08 1.67", "Se -1.92 0.89 -1.66", "Se -1.92 0.89 1.67", "W 3.06 1.78 0.00"]}, {"charge": 0, "method": "HSE06", "net_spin_μB": 0, "structure": "One C lies in the sheet's middle plane, in a hollow, with 3 W at 2.07 Å.", "Bader_charges_e": ["C -0.84"], "one_electron_levels_in_the_gap_eV": {"HSE06": [], "r²SCAN+rVV10 with spin–orbit coupling": []}, "nearest_atoms": ["C 0.00 0.00 0.00", "W 0.00 2.07 0.00", "W 1.79 -1.03 0.00", "W -1.79 -1.03 0.00", "Se 0.00 -1.95 -1.65", "Se 1.69 0.98 -1.65", "Se 0.00 -1.95 1.65", "Se 1.69 0.98 1.65", "Se -1.69 0.98 -1.65", "Se -1.69 0.98 1.65", "W 0.00 -3.84 0.00", "W 3.33 1.92 0.00", "W -3.33 1.92 0.00"]}], "lowest_neutral_shapes_of_the_search": [{"method": "r²SCAN+rVV10, roughly, in the small cell", "above_the_lowest_eV": 0.0, "net_spin_μB": 0, "structure": "One C lies in the sheet's middle plane, in a hollow, with 3 W at 2.07 Å."}, {"method": "r²SCAN+rVV10, roughly, in the small cell", "above_the_lowest_eV": 1.44, "net_spin_μB": 0, "structure": "One C lies 0.55 Å from the sheet's middle plane, in a hollow, with 1 Se at 1.97 Å and 3 W at 1.98, 2.01 and 2.72 Å. Of the host's atoms, these have drawn apart: Se–W from 2.53 to 3.40 Å."}], "the_same_neutral_atoms_as_another_defect": {"lower_by_eV": {"HSE06": 0.56, "r²SCAN+rVV10": 0.58}, "method": "HSE06", "net_spin_μB": 0, "structure": "One Se lies 1.01 Å outwards and 0.61 Å sideways from a site of Se, with 1 C at 1.83 Å and 1 W at 2.78 Å. From it, that site's other neighbours are 2 W at 3.54 Å. One C lies 0.61 Å inwards and 0.22 Å sideways from a site of Se, with 1 Se at 1.83 Å and 3 W at 2.08 (×2) and 2.19 Å."}, "run_times": ["r²SCAN+rVV10 single point in our DFT code (48 atoms): 18 s on 4 vCPUs (AMD EPYC).", "r²SCAN+rVV10 rough relaxations of the search, up to eight in turn, in our DFT code, 18 runs (49 atoms): 50 to 3,037 s each on 4 vCPUs (AMD EPYC, Intel Xeon).", "relaxations with a learned potential, and not DFT (49 atoms): 10 s on one shared H100.", "relaxations with the learned potential PET-MAD, and not DFT (49 atoms): 150 s on 16 vCPUs (AMD EPYC).", "r²SCAN+rVV10 single point in our DFT code, 5 runs (108 to 109 atoms): 36 to 105 s each on 16 vCPUs (AMD EPYC).", "r²SCAN+rVV10 relaxation in our DFT code, 12 runs (109 atoms): 64 to 287 s each on 16 vCPUs (AMD EPYC, Intel Xeon).", "HSE06 single point in our DFT code (108 atoms): 14 s on one H200.", "HSE06 relaxation in our DFT code, 7 runs (109 atoms): 16 to 38 s each on one H100.", "HSE06 relaxation in our DFT code, 2 runs (109 atoms): 16 to 17 s each on one H200.", "r²SCAN+rVV10 search for a lower electronic state in our DFT code, 4 runs (109 atoms): 286 to 1,522 s each on 16 vCPUs (AMD EPYC, Intel Xeon).", "HSE06 search for a lower electronic state in our DFT code, 3 runs (109 atoms): 41 to 60 s each on one H100.", "screened hybrid single point in our DFT code (108 atoms): 24 s on one H100.", "screened hybrid single point with a search for a lower electronic state in our DFT code, 2 runs (109 atoms): 47 to 111 s each on one H100.", "rev-vdW-DF2 single point in our DFT code (108 atoms): 27 s on 16 vCPUs (AMD EPYC).", "rev-vdW-DF2 relaxation with a search for a lower electronic state in our DFT code, 3 runs (109 atoms): 99 to 227 s each on 16 vCPUs (AMD EPYC, Intel Xeon).", "r²SCAN+rVV10 spin–orbit single point in our DFT code (108 atoms): 14 s on one H100.", "r²SCAN+rVV10 spin–orbit single point with a search for a lower electronic state in our DFT code, 2 runs (109 atoms): 21 to 44 s each on one H100.", "HSE06 search for a lower electronic state in our DFT code (109 atoms): 53 s on one H200.", "screened hybrid single point with a search for a lower electronic state in our DFT code (109 atoms): 47 s on one H200.", "r²SCAN+rVV10 spin–orbit single point with a search for a lower electronic state in our DFT code (109 atoms): 23 s on one H200."]}